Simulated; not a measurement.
{"material": "amorphous SiO₂/largely crystalline HfO₂ with an oxide layer of 75% Mo and 25% Pa", "family": "dipole layers between amorphous silica and largely crystalline hafnia", "design": {"dopant": "Pa", "codopant": "Mo", "share": 75}, "added_cations_1e14_per_cm2": {"Mo": 5.44, "Pa": 1.81}, "method": "Learned potentials made this structure. NEP89 quenched the two films, and PET-MAD relaxed them, and then, with every mass set to 25 u, melted the middle of the stack at 5000 K, held it at 3200 K for 4.5 ps, cooled it to 1400 K in 9 ps and then to 100 K, and relaxed it. r²SCAN at 500 eV (PAW, Γ point, dipole correction) then relaxed it for up to 12 steps, towards 0.12 eV/Å. Atoms tagged 0 stayed where the potentials put them, and those tagged 2 moved as one body. The undoped stacks' and crystalline oxides' values were calculated beforehand in the DFT code, with the same PAW files. A threshold shift is the vacuum step of a blank, which is the same stack with a layer of HfO₂, less this stack's.", "check_against_measurements": "This method missed its check: for six elements, differences between mean shifts were 0.32 V off, where 0.25 was allowed and predicting no change gives 0.44. That supports a large change's direction, and not its size. The other quantities are unchecked. No measured shift was compared for Mo. No measured shift was compared for Pa.", "limits": "There is no silicon channel, gate metal or fixed charge, and the layer was put at the interface by hand. The potentials have no explicit long-range electrostatics. PET-MAD's energies favour large dipoles more than r²SCAN's do, so it probably exaggerates differences between layers. The slab's free faces can set its gap. The melt's height is fixed by an assumed volume for each oxide, which the added thickness mostly repeats.", "note": "This is one small glass. Its step scatters from glass to glass by 0.6 to 1.2 V, depending on the layer, so only the mean of many is a prediction. A state's shares are as the DFT code divides it among the atoms, and another division would give other shares.", "zero_of_the_shifts": "The blank only adds HfO₂ to HfO₂, which should shift nothing, yet its vacuum step lies 0.26 ± 0.05 V from that of the stack with no layer, for an unknown cause. So the zero of these shifts is unsure by about that much, and those from the blank were mostly more negative than the measured ones. This layer's mean shift is negative from the blank and positive from the stack with no layer, so the calculation doesn't show which way it moves a threshold.", "threshold_shift_of_all_cells_V": {"mean": -0.238, "standard_error": 0.08, "cells": 124, "mean_from_the_stack_with_no_layer": 0.026}, "r2SCAN": {"vacuum_step_hafnia_less_silica_eV": -3.093, "slab_gap_eV": 0.751, "highest_filled_state_shares": {"Si": 0.06, "O": 0.94, "Hf": 0.0, "Mo": 0.0, "Pa": 0.0}, "lowest_empty_state_shares": {"Si": 0.0, "O": 0.37, "Hf": 0.01, "Mo": 0.56, "Pa": 0.06}, "threshold_shift_V": 1.553, "largest_force_left_eV_per_angstrom": 0.628, "dopants": {"Mo": {"effective_coordination_number": 4.08, "oxygen_bond_angstrom": 1.792, "share_of_its_oxygens_on_Si": 0.04, "share_of_its_oxygens_on_Hf": 0.38}, "Pa": {"effective_coordination_number": 5.54, "oxygen_bond_angstrom": 2.193, "share_of_its_oxygens_on_Si": 0.0, "share_of_its_oxygens_on_Hf": 0.62}}, "Si_O_Si_bridges": 48, "oxygens_on_one_Si": 1, "O_O_bonds": 0}, "structure_from_the_learned_potentials": {"cell_angstrom": [10.5, 10.5, 31.0], "elements": "Si O Si O O O O Si Si Si O Si Si O O O O O Si O O O Si Si O O Si O O Si Si O Si O O O O O Si O O Si O O O O O Si Si O O O O Si Si O O O O O O Si Si O O O O Si O Si O O O Hf Hf O Hf Hf O Hf Hf O O O O O O O O O Hf Hf Hf O O O O O O O Hf Hf Hf Hf O O O O Hf O O O Hf O O Hf O O O O O Hf O O O O O Hf O O O O Hf O Hf Hf Hf Hf O O O O O Hf O O Mo Pa Pa O O O O O O O O O O O Mo O Mo O O Mo O O Mo O O O O O Mo", "tags": "1111100100001101100111010101011000010011100001010010110000011100101110112221112112112111112221111212111212121111121222121121221211121111121112211111111111111111111111111111111", "positions_angstrom": [[6.095, 6.427, 9.632], [1.93, 7.159, 10.074], [1.435, 4.208, 10.63], [3.472, 1.468, 12.081], [7.17, 0.204, 9.833], [4.228, 0.771, 6.092], [3.615, 0.023, 8.447], [0.356, 6.741, 10.155], [8.544, 1.323, 6.208], [1.654, 8.799, 6.713], [7.317, 7.693, 6.19], [6.32, 3.353, 6.244], [7.445, 5.629, 12.434], [7.438, 2.911, 10.129], [10.498, 6.438, 8.634], [6.9, 6.125, 11.043], [8.528, 6.79, 12.89], [3.289, 8.769, 6.543], [4.272, 9.977, 7.062], [6.296, 8.182, 9.595], [0.791, 0.664, 12.336], [1.978, 1.664, 17.091], [1.027, 1.058, 5.924], [6.016, 3.188, 9.276], [3.034, 5.487, 8.109], [4.908, 2.2, 9.983], [7.544, 6.204, 6.832], [9.808, 7.771, 10.83], [8.376, 9.32, 8.073], [4.927, 1.319, 11.343], [7.573, 2.645, 11.72], [3.107, 3.1, 7.218], [0.102, 6.146, 7.054], [7.594, 2.522, 5.66], [7.888, 10.376, 5.792], [8.743, 1.545, 12.251], [9.104, 5.886, 6.525], [1.35, 9.315, 8.254], [1.946, 1.499, 11.567], [9.692, 0.187, 10.158], [0.29, 5.315, 10.968], [2.081, 4.222, 7.754], [1.308, 1.248, 7.529], [0.946, 4.78, 6.746], [2.177, 1.953, 5.146], [1.345, 2.994, 11.657], [8.712, 1.345, 7.853], [6.419, 9.42, 10.545], [7.343, 9.203, 6.793], [6.665, 4.953, 6.252], [6.161, 1.978, 12.224], [1.139, 9.95, 5.665], [5.141, 10.214, 11.183], [3.136, 6.102, 9.653], [8.544, 0.18, 8.977], [5.803, 9.532, 7.184], [6.145, 2.661, 7.723], [0.892, 7.412, 6.404], [7.179, 6.339, 8.411], [5.577, 9.559, 19.763], [1.295, 3.7, 9.09], [9.805, 0.341, 11.781], [2.012, 0.276, 8.641], [4.918, 3.121, 5.408], [2.904, 4.879, 10.72], [10.025, 1.533, 5.564], [1.869, 0.901, 10.08], [8.771, 8.166, 12.034], [5.623, 4.719, 9.387], [3.613, 2.255, 5.918], [4.504, 6.825, 9.867], [7.349, 8.866, 11.765], [2.06, 9.598, 24.006], [9.066, 7.926, 25.136], [0.327, 5.49, 23.528], [7.095, 9.22, 17.33], [9.072, 2.628, 22.931], [2.059, 2.587, 18.978], [9.075, 4.5, 24.033], [5.432, 2.493, 19.0], [5.591, 7.825, 21.497], [7.316, 6.681, 25.264], [7.308, 3.561, 22.508], [7.345, 1.032, 22.716], [5.564, 1.534, 24.71], [0.35, 1.232, 19.046], [7.222, 8.95, 21.733], [3.882, 8.862, 21.704], [5.527, 1.606, 20.962], [9.227, 1.064, 17.187], [3.807, 0.199, 24.543], [7.308, 0.198, 24.554], [5.563, 7.935, 25.129], [3.83, 6.229, 21.485], [9.076, 1.754, 20.948], [9.055, 9.766, 20.286], [2.059, 1.784, 20.946], [3.818, 9.121, 25.846], [5.829, 4.362, 19.693], [9.066, 1.53, 24.726], [0.291, 0.2, 20.856], [0.207, 5.527, 19.494], [3.694, 0.279, 20.814], [3.827, 5.493, 23.526], [2.016, 9.731, 20.337], [2.065, 1.534, 24.708], [7.298, 6.237, 21.57], [2.055, 7.028, 23.329], [7.495, 5.548, 19.409], [3.767, 1.031, 22.725], [7.071, 6.929, 17.765], [1.941, 4.407, 19.944], [2.072, 2.622, 22.921], [5.577, 4.507, 24.023], [4.372, 7.438, 17.708], [0.306, 0.196, 24.553], [5.557, 7.027, 23.324], [3.816, 6.679, 25.267], [1.016, 9.463, 17.497], [0.312, 9.116, 25.854], [3.835, 3.583, 22.467], [7.404, 0.369, 20.771], [7.306, 9.119, 25.854], [0.232, 3.602, 18.142], [2.076, 4.504, 24.024], [0.317, 6.676, 25.273], [0.37, 6.266, 21.556], [7.331, 5.491, 23.526], [0.325, 3.572, 22.518], [4.655, 9.794, 17.106], [8.809, 9.037, 15.424], [5.565, 9.599, 23.994], [9.53, 4.637, 16.519], [0.283, 8.84, 21.856], [9.094, 2.576, 18.982], [9.018, 7.888, 21.425], [5.569, 2.603, 22.915], [2.062, 7.93, 25.134], [9.495, 9.51, 12.689], [3.768, 3.671, 18.392], [0.311, 1.031, 22.729], [9.069, 7.023, 23.328], [9.06, 9.594, 24.008], [2.014, 7.847, 21.389], [9.046, 6.925, 19.727], [0.658, 4.647, 15.2], [5.735, 8.411, 18.231], [3.682, 5.619, 19.256], [8.666, 0.926, 15.011], [9.089, 4.342, 20.114], [2.281, 6.917, 14.656], [5.604, 5.085, 16.368], [3.828, 0.968, 14.985], [8.985, 2.848, 15.248], [7.953, 4.071, 12.428], [10.26, 6.058, 17.641], [2.595, 5.585, 17.105], [6.219, 2.987, 14.712], [0.277, 0.48, 15.228], [7.287, 1.56, 19.084], [5.439, 4.487, 14.79], [1.995, 6.947, 19.568], [0.6, 0.524, 17.028], [6.346, 7.84, 15.079], [8.055, 4.064, 17.867], [7.738, 7.733, 16.008], [3.584, 4.33, 14.576], [6.213, 5.593, 13.54], [5.131, 0.61, 15.986], [5.541, 2.008, 17.026], [6.598, 0.231, 14.966], [5.746, 6.988, 19.692], [8.436, 6.09, 15.614], [3.758, 1.294, 19.089], [2.256, 5.407, 15.398]]}, "structure_after_r2SCAN": {"cell_angstrom": [10.5, 10.5, 31.0], "elements": "Si O Si O O O O Si Si Si O Si Si O O O O O Si O O O Si Si O O Si O O Si Si O Si O O O O O Si O O Si O O O O O Si Si O O O O Si Si O O O O O O Si Si O O O O Si O Si O O O Hf Hf O Hf Hf O Hf Hf O O O O O O O O O Hf Hf Hf O O O O O O O Hf Hf Hf Hf O O O O Hf O O O Hf O O Hf O O O O O Hf O O O O O Hf O O O O Hf O Hf Hf Hf Hf O O O O O Hf O O Mo Pa Pa O O O O O O O O O O O Mo O Mo O O Mo O O Mo O O O O O Mo", "tags": "1111100100001101100111010101011000010011100001010010110000011100101110112221112112112111112221111212111212121111121222121121221211121111121112211111111111111111111111111111111", "positions_angstrom": [[6.112, 6.409, 9.645], [1.942, 7.155, 10.078], [1.453, 4.203, 10.629], [3.502, 1.464, 12.101], [7.2, 0.189, 9.878], [4.228, 0.771, 6.092], [3.615, 0.023, 8.447], [0.373, 6.728, 10.152], [8.544, 1.323, 6.208], [1.654, 8.799, 6.713], [7.317, 7.693, 6.19], [6.32, 3.353, 6.244], [7.456, 5.587, 12.452], [7.479, 2.88, 10.134], [10.498, 6.438, 8.634], [6.922, 6.113, 11.072], [8.519, 6.767, 12.941], [3.289, 8.769, 6.543], [4.272, 9.977, 7.062], [6.327, 8.166, 9.64], [0.818, 0.65, 12.335], [2.111, 1.33, 17.227], [1.027, 1.058, 5.924], [6.05, 3.169, 9.28], [3.034, 5.487, 8.109], [4.954, 2.182, 10.008], [7.544, 6.204, 6.832], [9.825, 7.75, 10.865], [8.376, 9.32, 8.073], [4.963, 1.302, 11.362], [7.607, 2.614, 11.72], [3.107, 3.1, 7.218], [0.102, 6.146, 7.054], [7.594, 2.522, 5.66], [7.888, 10.376, 5.792], [8.79, 1.514, 12.262], [9.104, 5.886, 6.525], [1.35, 9.315, 8.254], [1.981, 1.498, 11.563], [9.72, 0.165, 10.14], [0.307, 5.309, 10.978], [2.081, 4.222, 7.754], [1.308, 1.248, 7.529], [0.946, 4.78, 6.746], [2.177, 1.953, 5.146], [1.372, 2.99, 11.669], [8.712, 1.345, 7.853], [6.437, 9.405, 10.577], [7.343, 9.203, 6.793], [6.665, 4.953, 6.252], [6.218, 1.931, 12.246], [1.139, 9.95, 5.665], [5.159, 10.194, 11.22], [3.147, 6.101, 9.646], [8.544, 0.18, 8.977], [5.803, 9.532, 7.184], [6.145, 2.661, 7.723], [0.892, 7.412, 6.404], [7.179, 6.339, 8.411], [5.781, 9.169, 19.851], [1.311, 3.693, 9.098], [9.848, 0.327, 11.742], [2.012, 0.276, 8.641], [4.918, 3.121, 5.408], [2.918, 4.882, 10.726], [10.025, 1.533, 5.564], [1.883, 0.905, 10.085], [8.785, 8.13, 12.052], [5.666, 4.697, 9.433], [3.613, 2.255, 5.918], [4.522, 6.806, 9.866], [7.373, 8.859, 11.811], [2.142, 9.154, 24.098], [9.148, 7.482, 25.228], [0.409, 5.046, 23.62], [7.357, 8.855, 17.474], [9.155, 2.181, 23.023], [2.133, 2.23, 19.114], [9.157, 4.056, 24.125], [5.523, 2.113, 19.089], [5.704, 7.392, 21.596], [7.398, 6.238, 25.356], [7.391, 3.121, 22.618], [7.443, 0.586, 22.807], [5.646, 1.09, 24.802], [0.436, 0.787, 19.12], [7.322, 8.514, 21.864], [4.004, 8.456, 21.759], [5.619, 1.2, 21.075], [9.374, 0.796, 17.148], [3.889, -0.245, 24.635], [7.39, -0.246, 24.646], [5.645, 7.491, 25.221], [3.921, 5.812, 21.568], [9.166, 1.347, 21.016], [9.14, 9.342, 20.401], [2.14, 1.372, 21.049], [3.9, 8.677, 25.938], [5.911, 3.984, 19.777], [9.148, 1.086, 24.818], [0.371, -0.218, 20.936], [0.291, 5.104, 19.55], [3.778, -0.112, 20.905], [3.908, 5.049, 23.618], [2.103, 9.327, 20.457], [2.147, 1.09, 24.8], [7.378, 5.81, 21.646], [2.137, 6.584, 23.421], [7.57, 5.168, 19.483], [3.846, 0.6, 22.826], [7.15, 6.561, 17.805], [2.083, 4.063, 20.083], [2.15, 2.186, 23.029], [5.659, 4.063, 24.115], [4.474, 7.181, 17.779], [0.387, -0.248, 24.645], [5.639, 6.583, 23.416], [3.898, 6.236, 25.359], [1.082, 9.125, 17.507], [0.394, 8.672, 25.946], [3.918, 3.144, 22.589], [7.478, -0.064, 20.85], [7.388, 8.675, 25.946], [0.372, 3.203, 18.429], [2.158, 4.06, 24.116], [0.399, 6.232, 25.365], [0.419, 5.849, 21.654], [7.413, 5.047, 23.618], [0.404, 3.137, 22.618], [5.002, 9.543, 17.21], [8.881, 8.827, 15.393], [5.647, 9.155, 24.086], [9.339, 4.346, 16.456], [0.376, 8.426, 21.961], [9.183, 2.177, 19.057], [9.129, 7.452, 21.517], [5.654, 2.159, 23.021], [2.144, 7.486, 25.226], [9.516, 9.51, 12.709], [3.84, 3.298, 18.544], [0.386, 0.597, 22.82], [9.151, 6.579, 23.42], [9.142, 9.15, 24.1], [2.11, 7.441, 21.487], [9.147, 6.522, 19.797], [0.616, 4.207, 15.393], [5.888, 8.046, 18.306], [3.779, 5.244, 19.338], [8.905, 0.653, 14.91], [9.129, 3.954, 20.189], [1.428, 6.935, 15.381], [5.545, 4.907, 16.359], [3.923, 0.506, 15.073], [8.881, 2.591, 15.258], [7.988, 4.035, 12.448], [10.283, 5.58, 17.668], [2.596, 5.261, 17.36], [5.428, 2.92, 14.582], [0.457, 0.236, 15.258], [7.364, 1.149, 19.162], [5.152, 4.561, 14.746], [2.081, 6.56, 19.686], [0.723, 0.214, 17.08], [6.376, 7.688, 15.221], [8.104, 3.673, 17.943], [7.825, 7.551, 16.052], [3.311, 4.945, 14.588], [6.22, 5.501, 13.572], [5.285, 0.384, 16.047], [5.573, 1.824, 17.072], [6.796, 0.215, 15.025], [5.818, 6.607, 19.755], [8.44, 5.88, 15.585], [3.876, 0.896, 19.195], [1.923, 5.375, 15.732]]}, "run_times": ["melt and quench of 2 cells with the learned potential PET-MAD, 64 runs (175 atoms): 2,319 to 5,600 s each on 4 vCPUs (AMD EPYC, Intel Xeon).", "r²SCAN relaxation, 127 runs (175 atoms): 278 to 2,631 s each on 16 vCPUs (AMD EPYC, Intel Xeon).", "HSE06 single point, 4 runs (175 atoms): 526 to 1,227 s each on 16 vCPUs (AMD EPYC, Intel Xeon)."]}